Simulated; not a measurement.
{"formula": "HfTe5", "space_group": "Cmcm", "property": "optical response and colour of a metal", "method": {"name": "r²SCAN+rVV10", "program": "dft", "known_error": "In our tests on 21 metals, its reflectance near 633 nm missed the measured one by 4 percentage points in the median, but by 19 to 28 in copper, TiN and AuAl₂, and in an earlier test by 38 in VN."}, "notes": ["The spectrum is that of independent particles, without local fields or spin–orbit coupling. The free electrons' damping isn't calculated, but taken as 0.1 eV. The transitions between bands are smeared by 0.1 eV, and their lifetimes, which would smooth peaks and dips, are left out.", "A reflectance is a flat surface's at normal incidence, and the colour is that of its mirror reflection in daylight. They and ε are means over polarisations. The film is free-standing and has that mean ε, and the sunlight is AM1.5G. The sphere is far smaller than the wavelength, and a value for a range is a mean over photon energy. The dip is the lowest clear local minimum from 390 to 750 nm, and its place is only rough.", "Local fields would change ε most for light polarised perpendicular to its layers."], "caution": "Some of these results are doubtful; see the notes after them.", "structure": {"cell": {"a": 3.997, "b": 14.734, "c": 13.708}, "sites": [["Hf", "4c", 0, 0.1839, 0.25], ["Te", "4c", 0, 0.8334, 0.25], ["Te", "8f", 0, 0.289, 0.0657], ["Te", "8f", 0, 0.4294, 0.6495]], "relaxed_in": "r²SCAN+rVV10", "starting_structure": "a measured one from the Crystallography Open Database"}, "values": {"unscreened_plasma_energy_of_free_electrons_eV": null, "polarisation_of_plasmon_and_onset": "none, as they are those of the mean ε", "lowest_plasmon_eV": null, "interband_onset_eV": null, "reflectance_percent": {"450 nm": 35, "550 nm": 41, "633 nm": 48, "650 nm": 49}, "permittivity_at_633_nm": {"ε1": 0.37, "ε2": 8.9}, "dip_in_reflectance": {"wavelength_nm": 400, "reflectance_percent": 32}, "interband_ε2": {"0.5 eV": 44, "0.75 eV": 43, "1 eV": 28, "1.25 eV": 20, "1.5 eV": 23, "2 eV": 8.7, "3 eV": 7.6, "5 eV": 9.3}, "colour_CIELAB": {"L*": 71, "a*": 4, "b*": 9, "C*": 9}, "sunlight_absorbed_by_an_opaque_piece_percent": 53, "daylight_through_a_10_nm_film_percent": 47, "width_of_hyperbolic_range_eV": 0.0, "absorption_of_a_small_sphere_in_water_um2_per_um3": {"400 to 700 nm": 17, "700 to 1350 nm": 3.5}, "mean_interband_ε2_from_800_to_2500_nm": 32}, "measured": ["The measured band gap is about 0.005 eV, at liquid-helium temperature, by magneto-infrared spectroscopy, on exfoliated flakes tens of microns thick, taken here to be of the form with space group Cmcm (Wu et al., arXiv:2201.06022, 2022).", "A measured gap includes the effects of vibrations and of spin–orbit coupling, which usually narrow it, and an optical one is lower again by the exciton's binding. Where the gap is indirect, a value that isn't said to be direct or indirect may be the lowest direct gap."], "ground_state": {"method": "r²SCAN+rVV10", "program": "dft", "energy_above_hull_meV_per_atom": 0, "magnetic_order": "none"}, "notes_on_the_results": {"notes": ["A gap has been measured in this crystal, though the bands that are used here have none. So it may really be no metal, and the results hold only for the calculated state.", "In this method it is a semimetal, whose few free carriers depend on how the Fermi level is smeared. Their plasma energy comes out about 0.6 eV (0.7 along a, 0.1 along b and 0.7 along c), which is too rough to count as a value, and the plasmon gets none either.", "Up to 8 eV, the mean ε₂ of the transitions between bands has local peaks of 46 at 0.6 eV and 10 at 5.2 eV. It is already over 1 at 0.3 eV, the lowest energy that is looked at, so no onset is given.", "At 633 nm, by axis, ε is −7.1 + 9.0i along a, 11 + 2.4i along b and −2.4 + 15i along c. Depending on the polarisation, it reflects 62% along a, 29% along b and 53% along c, a contrast of 33 points.", "Between 0.5 and 5 eV, a small sphere of it in water absorbs with its most prominent peak at 2.42 eV, where its cross-section for each volume is 21 μm² per μm³ and ε is −1.5 + 5.5i for the polarisation that absorbs most. By 5 eV that cross-section has risen further, to 46. The sphere's plasmon needs ε₁ near −3.5 and a small ε₂.", "From 6.00 eV to 8 eV, the highest that is looked at, ε₁ is negative for one polarisation and positive for another, and that is the widest of several such stretches. But to count as hyperbolic it has to be larger in size than ε₂ in both, and no such range is 0.05 eV wide. Within that stretch it comes nearest at 7.20 eV, where ε is −0.84 + 5.0i along a, 1.7 + 5.0i along b and −1.5 + 4.3i along c.", "The remaining notes are on the crystal's structure and ground state.", "The ground state's bands, in r²SCAN+rVV10, touch or overlap only slightly, and that functional can close a real gap.", "Spin–orbit coupling takes the ground state's density of states at the Fermi level from 0.03 to 0.00 per eV per atom."]}, "run_times": {"this_property": ["r²SCAN+rVV10 single point with independent-particle optics (12 atoms, 180 k-points, 118 empty bands): 1.7 h on 16 vCPUs (AMD EPYC)."]}}